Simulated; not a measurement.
{"formula": "Hf4MnCuP2", "space_group": "Pm", "property": "Bader charges", "method": {"name": "r²SCAN, with Bader's analysis of the density", "program": "our DFT code", "known_error": "In our tests on over 100 crystals, our DFT code's and VASP's mean charges of an element differed by 0.01 e in the median, and by about 0.3 e at most, in perchlorates, where our DFT code's match a calculation with all the electrons."}, "notes": ["Sites are numbered by element in the order of the structure's list, and are given only where an element's atoms differ by 0.05 e or more.", "A Bader charge is not an oxidation state: in a salt it's usually smaller, and in an alloy it also counts how the atoms share the space.", "Our own script averages the atoms' charges, and gives any maximum of the density on a bond between two like atoms of a non-metal or metalloid to those atoms.", "Electrons between the atoms, as in an electride, count as an atom's unless the density has a maximum there.", "The values leave out spin–orbit coupling.", "The remaining notes are on the crystal's structure and ground state.", "r²SCAN can give a metal moments that are too large, or that the real one lacks, and can choose the wrong order."], "values": {"mean_charges_e": {"Hf": 1.42, "Mn": -0.98, "Cu": -1.2, "P": -1.75}, "charges_of_unlike_sites_e": {"Hf1": 1.47, "Hf2": 1.43, "Hf3": 1.41, "Hf4": 1.38, "P1": -1.64, "P2": -1.87}, "mean_basin_volumes_Å3": {"Hf": 14.8, "Mn": 17.4, "Cu": 17.1, "P": 19.8}}, "structure": {"cell": {"a": 5.237, "b": 3.597, "c": 7.509, "beta": 109.38}, "sites": [["Hf", "1a", 0, 0, 0], ["Hf", "1a", 0.4908, 0, 0.4917], ["Hf", "1b", 0.064, 0.5, 0.6446], ["Hf", "1b", 0.5579, 0.5, 0.1417], ["Mn", "1a", 0.914, 0, 0.3584], ["Cu", "1b", 0.6402, 0.5, 0.7822], ["P", "1a", 0.4183, 0, 0.8595], ["P", "1b", 0.1431, 0.5, 0.2784]], "relaxed_in": "r²SCAN", "starting_structure": "a calculated one from the Open Quantum Materials Database"}, "ground_state": {"method": "r²SCAN", "program": "our DFT code", "energy_above_hull_meV_per_atom": 61, "magnetic_order": "ferromagnetic"}, "run_times": {"this_property": ["Our DFT code, r²SCAN single point with Bader charges (8 atoms, 672 k-points, spin-polarised): 2.9 min on 16 vCPUs (AMD EPYC)."]}}